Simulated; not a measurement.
{"formula": "UPuO5", "space_group": "C2/c", "property": "electric field gradients and quadrupole couplings", "method": {"name": "r²SCAN+U (U = 1 eV on uranium and 1 eV on Pu)", "program": "dft", "known_error": "In our tests on 74 crystals, none a known magnet or with a U, 83 quadrupole couplings lay typically 10% from the measured ones, but small ones can be far off, and in four salts with nearly degenerate d orbitals Fe's Mössbauer splittings were mostly 1.6 to 3 times too large."}, "notes": ["The gradients are for atoms at rest. Vzz is the tensor's principal value of largest size. A coupling is the size of eQVzz/h, for the isotope's tabulated quadrupole moment Q (Stone, IAEA, INDC(NDS)-0833, 2021). A site's number counts its element's sites in the structure's order.", "Spin–orbit coupling is left out, which can move the gradients at and beside U and Pu. In our tests it moved some heavy elements' by next to nothing, and Bi's in Bi₂Se₃ by over half.", "The gradients are those of the magnetic state, whose order, uneven filling of the orbitals or slight distortion can give a site a gradient or an asymmetry that the structure's symmetry forbids. Where it makes a site's atoms differ, the largest is given. An NQR line leaves out the hyperfine field of that order, which would split it.", "The remaining notes are on the crystal's structure and ground state.", "In our tests on UO₂, CeO₂ and CeF₃, the gap in r²SCAN+U was about 1 to 3 eV too narrow (against the measured gaps in Chen and Kaltsoyannis, J. Phys. Chem. C 126, 11426, 2022; Lukens et al., Chemical Science, 2023; and Itoh et al., Journal of Luminescence, 2009).", "With spin–orbit coupling a gap in r²SCAN+U is usually too narrow, so it needn't be nearer the real one than the gap without.", "r²SCAN+U can choose the wrong magnetic order, or give one to a crystal that really has none."], "caution": "Some of these results are doubtful; see the notes after them.", "values": {"sites": {"U": {"Vzz_1e21_V_per_m2": null}, "Pu": {"Vzz_1e21_V_per_m2": null}, "O1": {"Vzz_1e21_V_per_m2": -2.33, "asymmetry": 0.23, "Vzz_axis": "at 84° to its shortest bond (to Pu)", "isotope": "17O", "quadrupole_coupling_size_MHz": 1.44, "highest_NQR_line_MHz": 0.428}, "O2": {"Vzz_1e21_V_per_m2": -3.48, "asymmetry": 0.3, "Vzz_axis": "at 89° to its shortest bond (to Pu)", "isotope": "17O", "quadrupole_coupling_size_MHz": 2.15, "highest_NQR_line_MHz": 0.634}, "O3": {"Vzz_1e21_V_per_m2": 3.72, "asymmetry": 0.1, "Vzz_axis": "towards a neighbouring U", "isotope": "17O", "quadrupole_coupling_size_MHz": 2.3, "highest_NQR_line_MHz": 0.69}}}, "structure": {"cell": {"a": 9.298, "b": 6.839, "c": 7.824, "beta": 115.3}, "sites": [["U", "4e", 0, 0.4646, 0.25], ["Pu", "4a", 0, 0, 0], ["O", "4e", 0, 0.1275, 0.25], ["O", "8f", 0.0059, 0.3134, 0.9545], ["O", "8f", 0.223, 0.4626, 0.3609]], "relaxed_in": "r²SCAN+U (U = 1 eV on uranium and 1 eV on Pu)", "starting_structure": "a calculated one from the Alexandria database"}, "ground_state": {"method": "r²SCAN+U", "program": "dft", "energy_above_hull_meV_per_atom": 78, "magnetic_order": "antiferromagnetic"}, "notes_on_the_results": {"notes": ["In 10²¹ V/m², Vzz comes out as +39.8 (asymmetry 0.83) at U and −86.9 (asymmetry 0.10) at Pu. That isn't given as a value, since the f shell may be partly filled, and this calculation can't be relied on for which of its orbitals are filled.", "By Löwdin's projections, O1's p orbital along the axis of Vzz holds 1.66 electrons, and the two across it 1.56 each on average; O2's p orbital along the axis of Vzz holds 1.67 electrons, and the two across it 1.56 each on average; O3's p orbital along the axis of Vzz holds 1.46 electrons, and the two across it 1.58 each on average. These counts move charge from anions to cations, so they compare only between sites with like neighbours, and to about 0.03 electron. In our tests an imbalance of under 0.2 electron followed the gradient poorly.", "Where the asymmetry is near 1, Vzz's sign and axis say little.", "The remaining notes are on the crystal's structure and ground state.", "The ground state's moments on plutonium are the spins alone, without the orbital moments that spin–orbit coupling brings. The real moments on plutonium, and their order, may be quite different, or they may vanish.", "The electrons with a U may settle in several states, and this is the lowest that a search found in this cell."]}, "run_times": {"this_property": ["r²SCAN+U single point with electric field gradients (28 atoms, 96 k-points, spin-polarised): 44 s on 16 vCPUs (AMD EPYC).", "r²SCAN+U single point (28 atoms, 96 k-points, spin-polarised): 1.7 min on 16 vCPUs (Intel Xeon).", "Together these used 39 vCPU-minutes."]}}